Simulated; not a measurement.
{"formula": "YS", "space_group": "Fm-3m", "property": "sound speeds, the Debye temperature, and rough estimates of the thermal conductivity", "method": {"name": "Christoffel's equation for sound, starting from the crystal as relaxed in vdW-DF-cx", "program": "VASP 6.6.1", "run_in": "vdW-DF-cx", "by_quantity": ["Debye temperature, longitudinal speed of sound, transverse speed of sound: vdW-DF-cx, from the elastic constants"], "in_general": "The elastic constants, from strained cells in the ground state's own method, give the speeds and the Debye temperature. Cahill's model gives the conductivity of a glass, and Slack's formula a rough one for the crystal, with no scattering calculated and the anharmonicity guessed from Poisson's ratio. In our test on 51 measured crystals, with r²SCAN's elastic constants, Slack's was typically off by a factor of 2.6, either way. The ground state's own program gives the stresses. Our own scripts fit the elastic constants to them, and apply the published formulas."}, "structure": {"cell": {"a": 5.476}, "sites": [["Y", "4a", 0, 0, 0], ["S", "4b", 0.5, 0.5, 0.5]], "relaxed_in": "vdW-DF-cx", "starting_structure": "a measured one from the Crystallography Open Database"}, "values": {"longitudinal_sound_speed_of_a_polycrystal_in_km/s": 5.83, "shear_sound_speed_of_a_polycrystal_in_km/s": 3.11, "Debye_mean_of_the_sound_speeds_in_km/s": 3.22, "highest_sound_speed_in_any_direction_in_km/s": 7.3, "lowest_sound_speed_in_any_direction_in_km/s": 2.16, "acoustic_impedance_of_a_polycrystal_in_MRayl": 28.6, "Debye_temperature_from_the_elastic_constants_in_K": 350, "least_lattice_thermal_conductivity_at_300_K_by_Cahill's_model_in_W/(m_K)": 0.8, "lattice_thermal_conductivity_at_300_K_by_Slack's_formula_in_W/(m_K)": null}, "notes_on_the_results": {"notes": ["Sound, from the elastic constants by VASP's vdW-DF-cx: in a polycrystal 5.83 km/s lengthwise and 3.11 in shear, from a bulk modulus of 104 GPa, a shear modulus of 47.3 GPa and a density of 4.89 g/cm³. Its acoustic impedance is 28.6 MRayl.", "The three waves' speeds in km/s are 7.30, 2.16 and 2.16 along a. Over all directions they range from 2.16 to 7.30.", "Debye temperature: 350 K, from a mean speed of 3.22 km/s, which is over the single crystal's directions and weights the slowest waves most.", "Cahill's model gives 0.80 W/(m K) at 300 K for the conductivity that its lattice would have as a glass, which is roughly the least that it could have.", "In vdW-DF-cx it is a metal, whose electrons carry and scatter heat, so Slack's estimate is left out."]}, "run_times": {"this_calculation": ["The learned potential PET-OMat, finite-difference Hessian to precondition DFT's relaxation, 2 runs (2 atoms): 1 s each on 4 vCPUs (AMD EPYC).", "VASP, vdW-DF-cx relaxation in a fixed cell for the elastic constants, 2 runs (2 atoms, 21×21×21 k-mesh, 1 step): 71 s to 1.9 min each on 16 vCPUs (AMD EPYC).", "Together these used 50 vCPU-minutes."]}}